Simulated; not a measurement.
{"formula": "Li4Mn3Fe3Te2O16", "space_group": "Cm", "property": "Mössbauer parameters", "of": {"nucleus": "57Fe"}, "method": {"name": "r²SCAN", "program": "dft", "known_error": ""}, "notes": ["The parameters are for atoms at rest. Velocities are for the γ ray of 14.41 keV. They are calculated without the U, on the structure and in the magnetic order that r²SCAN+U gave. The splitting has the sign of eQVzz, for the excited level's tabulated quadrupole moment Q of +160 mb (Stone, IAEA, INDC(NDS)-0833, 2021). A site's number counts its element's sites in the structure's order.", "The isomer shift is against α-iron, at room temperature, from the density at the nucleus by a straight line that is fitted to the measured shifts of 37 sites. It puts iron(III) oxides about 0.1 mm/s too high, and high-spin iron(II) salts as much too low. A negative field opposes the moment. The field isn't given as a value for a crystal with a gap, or with O, S, F, Cl or Br, since in high-spin iron(III) salts the functional gives only about 55% of the measured one, and in high-spin iron(II) salts the orbital and dipolar parts, which are left out, can cancel most of it.", "Spin–orbit coupling is left out, which can move the gradients at and beside Te. In our tests it moved some heavy elements' by next to nothing, and Bi's in Bi₂Se₃ by over half.", "The gradients are those of the magnetic state, whose order, uneven filling of the orbitals or slight distortion can give a site a gradient or an asymmetry that the structure's symmetry forbids.", "The remaining notes are on the crystal's structure and ground state.", "In our tests on oxides, the gap in r²SCAN with a U missed measured ones by 0.5 eV on average, and was about as often too wide as too narrow.", "r²SCAN+U can choose the wrong magnetic order, or give one to a crystal that really has none."], "caution": "The crystal's structure or ground state is in some doubt; see the notes after the results.", "structure": {"cell": {"a": 10.279, "b": 5.973, "c": 9.753, "beta": 89.33}, "sites": [["Li", "2a", 0, 0, 0], ["Li", "2a", 0.0005, 0, 0.5001], ["Li", "2a", 0.3291, 0, 0.4313], ["Li", "2a", 0.6743, 0, 0.9297], ["Mn", "2a", 0.8325, 0, 0.23], ["Mn", "4b", 0.4144, 0.2451, 0.7276], ["Fe", "2a", 0.1693, 0, 0.7359], ["Fe", "4b", 0.089, 0.255, 0.2288], ["Te", "2a", 0.3446, 0, 1.0002], ["Te", "2a", 0.6583, 0, 0.5017], ["O", "2a", -0.011, 0, 0.8114], ["O", "2a", 0.1798, 0, 0.1076], ["O", "2a", 0.3406, 0, 0.6349], ["O", "2a", 0.4909, 0, 0.8726], ["O", "2a", 0.516, 0, 0.3659], ["O", "2a", 0.6658, 0, 0.1273], ["O", "2a", 0.8155, 0, 0.607], ["O", "2a", 1.0069, 0, 0.3138], ["O", "4b", 0.0737, 0.2595, 0.6037], ["O", "4b", 0.2325, 0.2756, 0.378], ["O", "4b", 0.2697, 0.2224, 0.8736], ["O", "4b", 0.4217, 0.2382, 0.1069]], "relaxed_in": "r²SCAN+U (U = 1.7 eV on Mn and 2.5 eV on Fe)", "starting_structure": "a calculated one from the Materials Project"}, "values": {"sites": {"Fe1": {"isomer_shift_mm_per_s": 0.89, "quadrupole_splitting_mm_per_s": 1.39, "Vzz_1e21_V_per_m2": 8.08, "asymmetry": 0.46, "Vzz_axis": "at 26° to its shortest bond (to O)", "contact_hyperfine_field_T": null, "spin_moment_in_atomic_sphere_μB": 3.46}, "Fe2": {"isomer_shift_mm_per_s": 0.53, "quadrupole_splitting_mm_per_s": -1.79, "Vzz_1e21_V_per_m2": -10.5, "asymmetry": 0.42, "Vzz_axis": "towards a neighbouring O", "contact_hyperfine_field_T": null, "spin_moment_in_atomic_sphere_μB": 3.75}}, "mean_isomer_shift_mm_per_s": 0.65}, "ground_state": {"method": "r²SCAN+U", "program": "dft", "energy_above_hull_meV_per_atom": 33, "magnetic_order": "ferrimagnetic", "kind_of_order_is_decided_in_this_method": false}, "notes_on_the_results": {"notes": ["At Fe1 the calculation gives a contact hyperfine field of −24.3 T.", "At Fe2 the calculation gives a contact hyperfine field of −18.3 T.", "By Löwdin's projections, Fe1's d orbitals hold 6.18 electrons, and dxy + dx²−y² − (dxz + dyz)/2 − dz² is +0.58, with z along the axis of Vzz; Fe2's d orbitals hold 5.92 electrons, and dxy + dx²−y² − (dxz + dyz)/2 − dz² is −0.11, with z along the axis of Vzz. These counts move charge from anions to cations, so they compare only between sites with like neighbours, and to about 0.03 electron. A positive imbalance makes Vzz more positive, but uneven p orbitals, which aren't counted, often outweigh it.", "The remaining notes are on the crystal's structure and ground state.", "The magnetic order is undecided, since the lowest states are too close to rank with confidence.", "The electrons with a U may settle in several states, and this is the lowest that a search found in this cell."]}, "run_times": {"this_property": ["r²SCAN single point, 3 runs (28 atoms, spin-polarised): from 60 s (36 k-points) to 5.6 min (336 k-points) on 16 vCPUs (Intel Xeon), summing to 12 min.", "r²SCAN single point with electric field gradients, 2 runs (28 atoms, spin-polarised): 3.7 min (180 k-points) and 4.4 min (384 k-points) on 16 vCPUs (Intel Xeon).", "Together these used 5.4 vCPU-hours."]}}